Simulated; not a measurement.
{"formula": "Li2ZnGe", "space_group": "F-43m", "property": "relaxed structure and ground state", "method": {"name": "optB86b-vdW", "program": "VASP 6.6.1", "in_general": "The crystal is relaxed with density functional theory in VASP, a plane-wave PAW code, using optB86b-vdW, a nonlocal van der Waals functional, with spin. DFT starts from a learned potential's guess (PET-MAD or PET-OMat) where that lies near the starting structure, and from the starting structure too where the guess goes far. A few collinear magnetic orders are tried wherever a moment survives, and the relaxation keeps the starting symmetry unless such an order lowers it. All this is at 0 K, for perfectly ordered crystals, without zero-point energy, spin–orbit coupling or a Hubbard U. VASP gives the energies, forces and stresses, and our own optimiser moves the atoms and the cell, with the stress corrected for the finite cutoff."}, "structure": {"cell": {"a": 6.12}, "sites": [["Li", "4a", 0, 0, 0], ["Li", "4c", 0.25, 0.25, 0.25], ["Zn", "4b", 0.5, 0.5, 0.5], ["Ge", "4d", 0.75, 0.75, 0.75]], "relaxed_in": "optB86b-vdW", "starting_structure": "a measured one from the Crystallography Open Database", "before_relaxation": {"space_group": "F-43m", "cell": {"a": 6.114}, "sites": [["Li", "4a", 0, 0, 0], ["Li", "4c", 0.25, 0.25, 0.25], ["Zn", "4b", 0.5, 0.5, 0.5], ["Ge", "4d", 0.75, 0.75, 0.75]]}}, "values": {"volume_Å3_per_atom": 14.32, "density_g_per_cm3": 4.4, "formation_energy_eV_per_atom": -0.341, "band_gap_eV": 0.05, "least_direct_gap_eV": 0.4, "magnetic_order": "none"}, "measured": ["Measured at an unlisted temperature: a = 6.114 Å (Solid State Sciences 8, 208, 2006; COD 1528672). The relaxed volume is 0.3% larger."], "notes_on_the_results": {"notes": ["Relaxed Li₂ZnGe: space group F-43m, 4 atoms in the primitive cell, 14.32 Å³ per atom, 4.40 g/cm³", "Neighbours: Li1 has 4 Li at 2.65 Å, 4 Ge at 2.65 Å and 6 Zn at 3.06 Å. Li2 has 4 Li at 2.65 Å, 4 Zn at 2.65 Å and 6 Ge at 3.06 Å. Zn has 10 Li (4 at 2.65 and 6 at 3.06 Å) and 4 Ge at 2.65 Å. Ge has 10 Li (4 at 2.65 and 6 at 3.06 Å) and 4 Zn at 2.65 Å.", "Formation energy: −0.341 eV per atom, from bcc Li (space group Im-3m), hcp Zn (space group P6_3/mmc) and Ge (space group Fd-3m).", "Magnetism: no moments survive from a start with parallel spins.", "Band gap (optB86b-vdW): 0.05 eV, indirect, from Γ to X. The least direct gap is 0.40 eV, at Γ."]}, "run_times": {"this_calculation": ["VASP, optB86b-vdW single point, 2 runs (4 atoms): 15 s (5×5×5 k-mesh, spin-polarised, light settings) and 28 s (8×8×8 k-mesh) on 16 vCPUs (AMD EPYC).", "The learned potential PET-OMat, finite-difference Hessian to precondition DFT's relaxation, 3 runs (4 atoms): 8 to 9 s each on 4 vCPUs (AMD EPYC), summing to 25 s.", "VASP, optB86b-vdW relaxation, 3 runs (4 atoms, 3 steps): from 26 s (6×6×6 k-mesh) to 62 s (12×12×12 k-mesh) on 16 vCPUs, summing to 1.9 min.", "VASP, optB86b-vdW single point with band energies (4 atoms, 9×9×9 k-mesh, bands at 95 k-points): 29 s on 16 vCPUs (AMD EPYC).", "Together these used 51 vCPU-minutes."]}}